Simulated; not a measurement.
{"series": "Responses to fields and strains: AlN with n Ca on cation sites and n Si on cation sites, in a cell of 48 formula units, as a film at +2% strain", "what_changes": "the number n", "about": "These values are gathered from the members' own records, and the series may have further members that aren't given here. A pair of members is compared in the methods that have both. The methods disagree on it if two put it in opposite orders, each by more than any stated margin, and it's otherwise too close to tell if one is within that margin. Signs are counted likewise. A percentage is null where the mean size is within the margin. Agreement between methods doesn't show that they're right.", "quantities": [{"quantity": "the wurtzite phase's static permittivity along c", "methods_and_checks": ["DFT, for one domain at 0 K, from structures that the learned potential PET-MAD proposed. Each functional has its own relaxations. Against measurements, the static permittivity of stress-free cells in r²SCAN+rVV10 had errors of −35 to +15% (9 values) in AlN and its alloys."], "members": [{"member": "n = 0 (Al48N48)", "r²SCAN+rVV10": 9.54, "r²SCAN": 9.54, "PBEsol": 10.27, "LDA": 9.99}, {"member": "n = 4 (Al40Ca4Si4N48)", "r²SCAN+rVV10": 10.3, "r²SCAN": 10.33, "PBEsol": 11.07, "LDA": 10.8}, {"member": "n = 8 (Al32Ca8Si8N48)", "r²SCAN+rVV10": 10.73, "r²SCAN": 10.87, "PBEsol": 11.51, "LDA": 11.16}], "agreement": {"margin": 0.05, "all methods": {"on_each_member's_sign": {"agree": 3, "disagree": 0}, "on_each_pair's_order": {"agree": 3, "disagree": 0}}, "r²SCAN against r²SCAN+rVV10": {"on_each_member's_sign": {"agree": 3, "disagree": 0}, "on_each_pair's_order": {"agree": 3, "disagree": 0}, "mean_difference": 0.0567, "mean_absolute_difference_as_percent_of_the_mean_size": 0.6, "mean_absolute_difference_in_changes_between_members_as_percent_of_their_mean_size": 11.8}, "PBEsol against r²SCAN+rVV10": {"on_each_member's_sign": {"agree": 3, "disagree": 0}, "on_each_pair's_order": {"agree": 3, "disagree": 0}, "mean_difference": 0.76, "mean_absolute_difference_as_percent_of_the_mean_size": 7.5, "mean_absolute_difference_in_changes_between_members_as_percent_of_their_mean_size": 4.2}, "LDA against r²SCAN+rVV10": {"on_each_member's_sign": {"agree": 3, "disagree": 0}, "on_each_pair's_order": {"agree": 3, "disagree": 0}, "mean_difference": 0.46, "mean_absolute_difference_as_percent_of_the_mean_size": 4.5, "mean_absolute_difference_in_changes_between_members_as_percent_of_their_mean_size": 5.9}}}, {"quantity": "the wurtzite phase's e33, in C/m²", "methods_and_checks": ["DFT, for one domain at 0 K, from structures that the learned potential PET-MAD proposed. Each functional has its own relaxations. Against measurements, the constants e of stress-free cells in r²SCAN+rVV10 had errors of −13 to +24% (14 values) in AlN and its alloys."], "members": [{"member": "n = 0 (Al48N48)", "r²SCAN+rVV10": 1.9, "r²SCAN": 1.85, "PBEsol": 2.0, "LDA": 2.07}, {"member": "n = 4 (Al40Ca4Si4N48)", "r²SCAN+rVV10": 1.91, "r²SCAN": 1.86, "PBEsol": 2.01, "LDA": 2.08}, {"member": "n = 8 (Al32Ca8Si8N48)", "r²SCAN+rVV10": 1.48, "r²SCAN": 1.38, "PBEsol": 1.62, "LDA": 1.73}], "agreement": {"margin": 0.015, "all methods": {"on_each_member's_sign": {"agree": 3, "disagree": 0}, "on_each_pair's_order": {"agree": 2, "disagree": 0, "too_close_to_tell": 1}}, "r²SCAN against r²SCAN+rVV10": {"on_each_member's_sign": {"agree": 3, "disagree": 0}, "on_each_pair's_order": {"agree": 2, "disagree": 0, "too_close_to_tell": 1}, "mean_difference": -0.0667, "mean_absolute_difference_as_percent_of_the_mean_size": 3.8, "mean_absolute_difference_in_changes_between_members_as_percent_of_their_mean_size": 11.6}, "PBEsol against r²SCAN+rVV10": {"on_each_member's_sign": {"agree": 3, "disagree": 0}, "on_each_pair's_order": {"agree": 2, "disagree": 0, "too_close_to_tell": 1}, "mean_difference": 0.113, "mean_absolute_difference_as_percent_of_the_mean_size": 6.4, "mean_absolute_difference_in_changes_between_members_as_percent_of_their_mean_size": 9.3}, "LDA against r²SCAN+rVV10": {"on_each_member's_sign": {"agree": 3, "disagree": 0}, "on_each_pair's_order": {"agree": 2, "disagree": 0, "too_close_to_tell": 1}, "mean_difference": 0.197, "mean_absolute_difference_as_percent_of_the_mean_size": 11.2, "mean_absolute_difference_in_changes_between_members_as_percent_of_their_mean_size": 18.6}}}, {"quantity": "the wurtzite phase's d33 with its plane clamped, in pm/V", "methods_and_checks": ["DFT, for one domain at 0 K, from structures that the learned potential PET-MAD proposed. Each functional has its own relaxations. Against measurements, the constants d of stress-free cells in r²SCAN+rVV10 had errors of −22 to +28% (9 values) in AlN and its alloys."], "members": [{"member": "n = 0 (Al48N48)", "r²SCAN+rVV10": 5.85, "r²SCAN": 5.7, "PBEsol": 6.8, "LDA": 6.71}, {"member": "n = 4 (Al40Ca4Si4N48)", "r²SCAN+rVV10": 6.69, "r²SCAN": 6.54, "PBEsol": 7.75, "LDA": 7.69}, {"member": "n = 8 (Al32Ca8Si8N48)", "r²SCAN+rVV10": 5.56, "r²SCAN": 5.22, "PBEsol": 6.66, "LDA": 6.78}], "agreement": {"margin": 0.05, "all methods": {"on_each_member's_sign": {"agree": 3, "disagree": 0}, "on_each_pair's_order": {"agree": 2, "disagree": 1}}, "r²SCAN against r²SCAN+rVV10": {"on_each_member's_sign": {"agree": 3, "disagree": 0}, "on_each_pair's_order": {"agree": 3, "disagree": 0}, "mean_difference": -0.213, "mean_absolute_difference_as_percent_of_the_mean_size": 3.5, "mean_absolute_difference_in_changes_between_members_as_percent_of_their_mean_size": 16.8}, "PBEsol against r²SCAN+rVV10": {"on_each_member's_sign": {"agree": 3, "disagree": 0}, "on_each_pair's_order": {"agree": 3, "disagree": 0}, "mean_difference": 1.04, "mean_absolute_difference_as_percent_of_the_mean_size": 17.2, "mean_absolute_difference_in_changes_between_members_as_percent_of_their_mean_size": 13.3}, "LDA against r²SCAN+rVV10": {"on_each_member's_sign": {"agree": 3, "disagree": 0}, "on_each_pair's_order": {"agree": 2, "disagree": 1}, "mean_difference": 1.03, "mean_absolute_difference_as_percent_of_the_mean_size": 17.0, "mean_absolute_difference_in_changes_between_members_as_percent_of_their_mean_size": 31.9}}}, {"quantity": "the wurtzite phase's thickness coupling kt², in %", "methods_and_checks": ["DFT, for one domain at 0 K, from structures that the learned potential PET-MAD proposed. Each functional has its own relaxations. Against measurements, the coupling of stress-free cells in r²SCAN+rVV10 had errors of −4 to +94% (7 values) in AlN and its alloys."], "members": [{"member": "n = 0 (Al48N48)", "r²SCAN+rVV10": 11.6, "r²SCAN": 11.1, "PBEsol": 13.0, "LDA": 13.6}, {"member": "n = 4 (Al40Ca4Si4N48)", "r²SCAN+rVV10": 12.3, "r²SCAN": 11.8, "PBEsol": 13.7, "LDA": 14.4}, {"member": "n = 8 (Al32Ca8Si8N48)", "r²SCAN+rVV10": 8.0, "r²SCAN": 7.0, "PBEsol": 9.6, "LDA": 10.6}], "agreement": {"margin": 0.15, "all methods": {"on_each_member's_sign": {"agree": 3, "disagree": 0}, "on_each_pair's_order": {"agree": 3, "disagree": 0}}, "r²SCAN against r²SCAN+rVV10": {"on_each_member's_sign": {"agree": 3, "disagree": 0}, "on_each_pair's_order": {"agree": 3, "disagree": 0}, "mean_difference": -0.667, "mean_absolute_difference_as_percent_of_the_mean_size": 6.3, "mean_absolute_difference_in_changes_between_members_as_percent_of_their_mean_size": 11.6}, "PBEsol against r²SCAN+rVV10": {"on_each_member's_sign": {"agree": 3, "disagree": 0}, "on_each_pair's_order": {"agree": 3, "disagree": 0}, "mean_difference": 1.47, "mean_absolute_difference_as_percent_of_the_mean_size": 13.8, "mean_absolute_difference_in_changes_between_members_as_percent_of_their_mean_size": 4.7}, "LDA against r²SCAN+rVV10": {"on_each_member's_sign": {"agree": 3, "disagree": 0}, "on_each_pair's_order": {"agree": 3, "disagree": 0}, "mean_difference": 2.23, "mean_absolute_difference_as_percent_of_the_mean_size": 21.0, "mean_absolute_difference_in_changes_between_members_as_percent_of_their_mean_size": 14.0}}}, {"quantity": "the wurtzite phase's C33, in GPa", "methods_and_checks": ["DFT, for one domain at 0 K, from structures that the learned potential PET-MAD proposed. Each functional has its own relaxations. Against measurements, the stiffness of stress-free cells in r²SCAN+rVV10 had errors of −16 to +14% (19 values) in AlN and its alloys."], "members": [{"member": "n = 0 (Al48N48)", "r²SCAN+rVV10": 324.0, "r²SCAN": 325.0, "PBEsol": 295.0, "LDA": 308.0}, {"member": "n = 4 (Al40Ca4Si4N48)", "r²SCAN+rVV10": 285.0, "r²SCAN": 285.0, "PBEsol": 260.0, "LDA": 271.0}, {"member": "n = 8 (Al32Ca8Si8N48)", "r²SCAN+rVV10": 266.0, "r²SCAN": 263.0, "PBEsol": 243.0, "LDA": 255.0}], "agreement": {"margin": 1.5, "all methods": {"on_each_member's_sign": {"agree": 3, "disagree": 0}, "on_each_pair's_order": {"agree": 3, "disagree": 0}}, "r²SCAN against r²SCAN+rVV10": {"on_each_member's_sign": {"agree": 3, "disagree": 0}, "on_each_pair's_order": {"agree": 3, "disagree": 0}, "mean_difference": -0.667, "mean_absolute_difference_as_percent_of_the_mean_size": 0.5, "mean_absolute_difference_in_changes_between_members_as_percent_of_their_mean_size": 6.9}, "PBEsol against r²SCAN+rVV10": {"on_each_member's_sign": {"agree": 3, "disagree": 0}, "on_each_pair's_order": {"agree": 3, "disagree": 0}, "mean_difference": -25.7, "mean_absolute_difference_as_percent_of_the_mean_size": 8.8, "mean_absolute_difference_in_changes_between_members_as_percent_of_their_mean_size": 10.3}, "LDA against r²SCAN+rVV10": {"on_each_member's_sign": {"agree": 3, "disagree": 0}, "on_each_pair's_order": {"agree": 3, "disagree": 0}, "mean_difference": -13.7, "mean_absolute_difference_as_percent_of_the_mean_size": 4.7, "mean_absolute_difference_in_changes_between_members_as_percent_of_their_mean_size": 8.6}}}]}